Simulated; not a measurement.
{"formula": "Co2P2O7·2H2O", "space_group": "P2_1/c", "property": "electric field gradients and quadrupole couplings", "method": {"name": "r²SCAN+U (U = 2.3 eV on Co)", "program": "dft", "known_error": "In our tests on 74 crystals, none a known magnet or with a U, 83 quadrupole couplings lay typically 10% from the measured ones, but small ones can be far off, and in four salts with nearly degenerate d orbitals Fe's Mössbauer splittings were mostly 1.6 to 3 times too large."}, "notes": ["The gradients are for atoms at rest. Vzz is the tensor's principal value of largest size. A coupling is the size of eQVzz/h, for the isotope's tabulated quadrupole moment Q (Stone, IAEA, INDC(NDS)-0833, 2021). A site's number counts its element's sites in the structure's order.", "The gradients are those of the magnetic state, whose order, uneven filling of the orbitals or slight distortion can give a site a gradient or an asymmetry that the structure's symmetry forbids. Where it makes a site's atoms differ, the largest is given. An NQR line leaves out the hyperfine field of that order, which would split it.", "Our tests had no ²H. Where water or a CH₃, NH₃ or NH₄ group turns, a measured coupling is an average, and can be far smaller.", "The remaining notes are on the crystal's structure and ground state.", "In our tests on oxides, the gap in r²SCAN with a U missed measured ones by 0.5 eV on average, and was about as often too wide as too narrow.", "r²SCAN+U can choose the wrong magnetic order, or give one to a crystal that really has none."], "caution": "Some of these results are doubtful; see the notes after them.", "structure": {"cell": {"a": 6.337, "b": 13.982, "c": 9.275, "beta": 127.68}, "sites": [["Co", "4e", 0.1836, 0.1118, 0.4174], ["Co", "4e", 0.2959, 0.747, 0.8488], ["H", "4e", 0.0364, 0.5509, 0.6919], ["H", "4e", 0.1511, 0.0255, 0.759], ["H", "4e", 0.364, 0.6026, 0.533], ["H", "4e", 0.4393, 0.1743, 0.8168], ["P", "4e", 0.1407, 0.1875, 0.0739], ["P", "4e", 0.3872, 0.584, 0.1494], ["O", "4e", 0.0331, 0.5032, 0.281], ["O", "4e", 0.0524, 0.2044, 0.1928], ["O", "4e", 0.0819, 0.6609, 0.6213], ["O", "4e", 0.194, 0.6446, 0.1567], ["O", "4e", 0.3227, 0.23, 0.6002], ["O", "4e", 0.3189, 0.0208, 0.6287], ["O", "4e", 0.3257, 0.0933, 0.1538], ["O", "4e", 0.4299, 0.6243, 0.0155], ["O", "4e", 0.491, 0.6522, 0.5614]], "relaxed_in": "r²SCAN+U (U = 2.3 eV on Co)", "starting_structure": "a calculated one from the Materials Project"}, "values": {"sites": {"Co1": {"Vzz_1e21_V_per_m2": 9.56, "asymmetry": 0.41, "Vzz_axis": "at 50° to its shortest bond (to O)", "isotope": "59Co", "quadrupole_coupling_size_MHz": 97.1, "highest_NQR_line_MHz": 20.4}, "Co2": {"Vzz_1e21_V_per_m2": 8.71, "asymmetry": 0.92, "Vzz_axis": "at 55° to its shortest bond (to O)", "isotope": "59Co", "quadrupole_coupling_size_MHz": 88.5, "highest_NQR_line_MHz": 17.2}, "H1": {"Vzz_1e21_V_per_m2": 3.34, "asymmetry": 0.12, "isotope": "2H", "quadrupole_coupling_size_MHz": 0.231, "highest_NQR_line_MHz": 0.18}, "H2": {"Vzz_1e21_V_per_m2": 3.8, "asymmetry": 0.12, "isotope": "2H", "quadrupole_coupling_size_MHz": 0.263, "highest_NQR_line_MHz": 0.205}, "H3": {"Vzz_1e21_V_per_m2": 4.06, "asymmetry": 0.09, "isotope": "2H", "quadrupole_coupling_size_MHz": 0.28, "highest_NQR_line_MHz": 0.217}, "H4": {"Vzz_1e21_V_per_m2": 3.49, "asymmetry": 0.12, "isotope": "2H", "quadrupole_coupling_size_MHz": 0.241, "highest_NQR_line_MHz": 0.188}, "P1": {"Vzz_1e21_V_per_m2": 5.46, "asymmetry": 0.32}, "P2": {"Vzz_1e21_V_per_m2": 5.43, "asymmetry": 0.32}, "O1": {"Vzz_1e21_V_per_m2": -13.6, "asymmetry": 0.73, "isotope": "17O", "quadrupole_coupling_size_MHz": 8.4, "highest_NQR_line_MHz": 2.33}, "O2": {"Vzz_1e21_V_per_m2": 9.44, "asymmetry": 0.57, "isotope": "17O", "quadrupole_coupling_size_MHz": 5.84, "highest_NQR_line_MHz": 1.66}, "O3": {"Vzz_1e21_V_per_m2": 9.14, "asymmetry": 0.33, "isotope": "17O", "quadrupole_coupling_size_MHz": 5.66, "highest_NQR_line_MHz": 1.66}, "O4": {"Vzz_1e21_V_per_m2": 9.15, "asymmetry": 0.54, "isotope": "17O", "quadrupole_coupling_size_MHz": 5.67, "highest_NQR_line_MHz": 1.62}, "O5": {"Vzz_1e21_V_per_m2": 9.01, "asymmetry": 0.34, "isotope": "17O", "quadrupole_coupling_size_MHz": 5.57, "highest_NQR_line_MHz": 1.64}, "O6": {"Vzz_1e21_V_per_m2": 8.83, "asymmetry": 0.31, "isotope": "17O", "quadrupole_coupling_size_MHz": 5.47, "highest_NQR_line_MHz": 1.61}, "O7": {"Vzz_1e21_V_per_m2": 12.7, "asymmetry": 0.56, "isotope": "17O", "quadrupole_coupling_size_MHz": 7.84, "highest_NQR_line_MHz": 2.23}, "O8": {"Vzz_1e21_V_per_m2": 8.69, "asymmetry": 0.57, "isotope": "17O", "quadrupole_coupling_size_MHz": 5.38, "highest_NQR_line_MHz": 1.53}, "O9": {"Vzz_1e21_V_per_m2": -13.7, "asymmetry": 0.77, "isotope": "17O", "quadrupole_coupling_size_MHz": 8.51, "highest_NQR_line_MHz": 2.34}}}, "ground_state": {"method": "r²SCAN+U", "program": "dft", "energy_above_hull_meV_per_atom": 0, "magnetic_order": "antiferromagnetic"}, "notes_on_the_results": {"notes": ["By Löwdin's projections, Co1's d orbitals hold 7.20 electrons, and dxy + dx²−y² − (dxz + dyz)/2 − dz² is +0.38, with z along the axis of Vzz; Co2's d orbitals hold 7.20 electrons, and dxy + dx²−y² − (dxz + dyz)/2 − dz² is +0.31, with z along the axis of Vzz. These counts move charge from anions to cations, so they compare only between sites with like neighbours, and to about 0.03 electron. A positive imbalance makes Vzz more positive, but uneven p orbitals, which aren't counted, often outweigh it.", "Where the asymmetry is near 1, Vzz's sign and axis say little.", "The remaining notes are on the crystal's structure and ground state.", "The electrons with a U may settle in several states, and this is the lowest that a search found in this cell."]}, "run_times": {"this_property": ["r²SCAN+U single point with electric field gradients (136 atoms, 32 k-points, spin-polarised): 14 min on 16 vCPUs (AMD EPYC).", "r²SCAN+U single point (136 atoms, 32 k-points, spin-polarised): 8.6 min on 32 vCPUs (AMD EPYC).", "Together these used 8.4 vCPU-hours."]}}